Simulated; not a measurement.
{"formula": "LaY(AsO4)2", "space_group": "I-4", "property": "surface energy and band edges", "of": {"face": "(1 1 2)", "terminations": ["O, with 2 O at 0.89 Å beneath it as cut", "O, with O at 0.81 Å beneath it as cut"]}, "method": {"name": "r²SCAN on a slab, with HSE06 for the band edges that are marked so", "program": "dft", "known_error": "In our tests on ten faces, ionisation energies were on average 0.4 eV off in HSE06 and 0.8 in r²SCAN, and up to 1.1 and 1.7 too low (MgO), and seven faces' affinities 0.3 and 0.4 eV off on average, and up to 0.9 and 1.2; the surface energy is untested."}, "notes": ["The band edges are the crystal's own, and leave out the face's states in the gap, which either side may hold.", "The cut isn't flat, but goes round some atoms.", "The cut breaks 8.2 La–O (2.47 to 2.52 Å) and 8.2 Y–O (2.38 to 2.44 Å) bonds per nm², for the two new faces together.", "The slab's two sides differ, so its energy and stress are their means, and any pair of numbers is in the order of the terminations.", "The slab is bare and stoichiometric. A learned potential (PET-OMat) chose its cut and starting positions, from which r²SCAN relaxed it, with its middle held. A reconstruction may have been missed.", "The remaining notes are on the crystal's structure and ground state.", "The gap in r²SCAN is typically 20 to 30% too narrow, by our tests."], "caution": "Some of these results are doubtful; see the notes after them.", "values": {"mean_surface_energy_J_per_m2": 1.07, "ionisation_energy_eV": [7.66, 7.79], "electron_affinity_eV": [2.78, 2.9], "ionisation_energy_hse06_eV": [8.52, 8.63], "electron_affinity_hse06_eV": [2.4, 2.51], "filled_surface_states_above_valence_top_eV": 0.84, "mean_tensile_surface_stress_averaged_over_directions_N_per_m": 2.2, "outer_atoms_move_out_from_slab_middle_A": [{"O": -0.07}, {"O": -0.46}]}, "structure": {"cell": {"a": 5.094, "c": 11.561}, "sites": [["La", "2a", 0, 0, 0], ["Y", "2c", 0, 0.5, 0.25], ["As", "2b", 0, 0, 0.5], ["As", "2d", 0, 0.5, 0.75], ["O", "8g", 0.129, 0.2477, 0.4199], ["O", "8g", 0.147, 0.7465, 0.8245]], "relaxed_in": "r²SCAN", "starting_structure": "a calculated one from the Alexandria database", "slab": {"atoms": 72, "thickness_A": 18.3, "surface_cell": {"a": 6.81, "b": 7.2, "gamma": 90.0}}}, "ground_state": {"method": "r²SCAN", "program": "dft", "energy_above_hull_meV_per_atom": 24, "magnetic_order": "none"}, "notes_on_the_results": {"notes": ["Relaxing moves O atoms by up to 2.4 Å, so the values are of a face that has rearranged, and may no longer end as it was cut."]}, "run_times": {"this_property": ["The learned potential PET-OMat, first guess at the structure, which DFT may not use (12 atoms): 10 s on 4 vCPUs (AMD EPYC).", "The learned potential PET-OMat, screening and relaxations of candidate slabs, 3 runs (at most 128 atoms): from 2.0 min (1 face) to 10 min (13 faces) on 16 vCPUs (AMD EPYC), summing to 16 min.", "r²SCAN single point, 8 runs: from 18 s (12 atoms, 80 k-points) to 82 s (36 atoms, 16 k-points, cell with vacuum) on 4 vCPUs (Intel Xeon), summing to 5.1 min.", "r²SCAN single point, 7 runs (cell with vacuum): from 12 s (36 atoms, 12 k-points) to 69 s (72 atoms, 9 k-points) on 16 vCPUs, summing to 3.5 min.", "r²SCAN relaxation in a fixed cell, 6 runs (cell with vacuum): from 8 s (24 atoms, 16 k-points, 5 steps) to 1.9 min (48 atoms, 9 k-points, 10 steps) on 16 vCPUs, summing to 5.6 min.", "r²SCAN single point with band energies, 3 runs (cell with vacuum): from 36 s (60 atoms, 12 k-points, bands at 29 k-points) to 1.9 min (72 atoms, 9 k-points, bands at 20 k-points) on 16 vCPUs, summing to 3.6 min.", "r²SCAN single point with band energies, 2 runs (12 atoms, bands at 1 k-point): 7 s (32 k-points) and 10 s (4×4×4 k-mesh) on 4 vCPUs (Intel Xeon).", "HSE06 single point with band energies (12 atoms, 32 k-points, bands at 3 k-points): 9 s on 16 vCPUs (Intel Xeon).", "HSE06 single point, 3 runs (cell with vacuum): from 20 s (48 atoms, 4 k-points) to 62 s (36 atoms, 6 k-points) on 16 vCPUs, summing to 2.0 min.", "Together these used 8.5 vCPU-hours.", "These runs were for 3 cuts of its faces together."]}}